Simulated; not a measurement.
{"formula": "LaRhP2", "space_group": "R-3m", "property": "orbital make-up of the electronic states", "method": {"name": "r²SCAN, with Löwdin's projections of the states", "program": "our DFT code", "known_error": "In our tests on 61 crystals, our DFT code and VASP agreed within 0.05 eV on a centre and 1 point on a share nine times in ten, but another choice of orbitals often changes a share by 10 to 60% of itself, and typically moves a centre by 0.1 eV, or by 0.3 for an early metal's d and 0.7 for a metal's p."}, "notes": ["Our DFT code projects the states on free atoms' orbitals, made orthogonal by Löwdin's method, and our own script averages over energy, so counts and shares are approximate.", "A shell's centre is the mean energy of the middle 80% of its filled states, over all its element's atoms, and its marks are the means around their 10% and 90% points. Its count includes its share of the bonds, so a formally empty shell has one too.", "Energies are from the Fermi level, and states are counted down to −12 eV, or −17 for La 5d and P 3p. A shell may have gaps between its marks, so its centre is a mean and needn't be a level. Weight in a distant band can pull a mark far out, and the centre too.", "Densities of states are of both spins, and are converged to about 5%, except beside narrow peaks and in dips. Those at the Fermi level are averaged over about 0.1 eV, so beside a steep edge they take in its tail.", "The rest of the states lies in shells that aren't named, such as most elements' outer s, or in no orbital, as between the atoms. Most metals' empty p shells aren't projected on, so their neighbours' counts and shares take in part of that weight.", "The d shell of La is wide enough to take in part of the neighbours' states, so its weight in the filled states and at the Fermi level can be too high.", "The f shell of La is empty in the free atom, so its count is mixed in from other states, and its weight in the filled states and at the Fermi level depends much on the projection."], "caution": "The crystal's structure or ground state is in some doubt; see the notes after the results.", "structure": {"cell": {"a": 3.928, "c": 16.813}, "sites": [["La", "3a", 0, 0, 0], ["Rh", "3b", 0, 0, 0.5], ["P", "6c", 0, 0, 0.2243]], "relaxed_in": "r²SCAN", "starting_structure": "a calculated one from the Alexandria database"}, "values": {"filled_shells": {"La 5d": {"electrons_per_atom": 2.2, "centre_eV": null, "lower_mark_eV": null, "upper_mark_eV": -1.3}, "La 4f": {"electrons_per_atom": 0.3, "centre_eV": -2.15, "lower_mark_eV": -6.0, "upper_mark_eV": -0.8}, "Rh 4d": {"electrons_per_atom": 8.2, "centre_eV": -3.63, "lower_mark_eV": -6.1, "upper_mark_eV": -1.8}, "P 3p": {"electrons_per_atom": 3.5, "centre_eV": -4.01, "lower_mark_eV": -6.3, "upper_mark_eV": -1.4}}, "states_at_the_fermi_level_per_eV_per_atom": 0.016, "mean_states_per_eV_per_atom_in_ranges_from_the_fermi_level": {"−1.5 to 0 eV": 0.31, "−0.3 to 0 eV": 0.012, "0 to 0.3 eV": 0.18, "0 to 1.5 eV": 0.61}, "shares_at_the_fermi_level_percent": {"La 5d": 33, "Rh 4d": 29, "P 3p": 23, "La 4f": 2, "the rest": 13}, "states_at_the_fermi_level_per_eV_per_atom_of_its_element": {"La 5d": 0.021, "La 4f": 0.002, "Rh 4d": 0.019, "P 3p": 0.007}}, "ground_state": {"method": "r²SCAN", "program": "our DFT code", "energy_above_hull_meV_per_atom": 90, "magnetic_order": "none"}, "notes_on_the_results": {"notes": ["Part of La 5d lies far down, among the s bands, which pull its lower mark down to −10.1 eV, and can pull its centre too, which comes out at −3.79 eV, so neither is given as a value.", "Within 1.5 eV of the Fermi level the density of states, per eV and atom and averaged over about 0.1 eV, is highest (1.23) at the upper end of that range. Within 1.5 eV of the Fermi level it is lowest (0.010) at −0.10 eV.", "The remaining notes are on the crystal's structure and ground state.", "The ground state's bands, in r²SCAN, touch or overlap only slightly, and that functional can close a real gap."]}, "run_times": {"this_property": ["Our DFT code, r²SCAN single point with density of states (4 atoms, 11×11×11 k-mesh, 20×20×20 k-mesh for the density of states): 12 s on 16 vCPUs (AMD EPYC)."]}}